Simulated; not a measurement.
{"formula": "Ti2RhGa", "space_group": "P4/mmm", "property": "optical response and colour of a metal", "method": {"name": "r²SCAN", "program": "dft", "known_error": "In our tests on 21 metals, its reflectance near 633 nm missed the measured one by 4 percentage points in the median, but by 19 to 28 in copper, TiN and AuAl₂, and in an earlier test by 38 in VN."}, "notes": ["The spectrum is that of independent particles, without local fields or spin–orbit coupling. The free electrons' damping isn't calculated, but taken as 0.1 eV. The transitions between bands are smeared by 0.1 eV, and their lifetimes, which would smooth peaks and dips, are left out.", "A reflectance is a flat surface's at normal incidence, and the colour is that of its mirror reflection in daylight. They and ε are means over polarisations. The film is free-standing and has that mean ε, and the sunlight is AM1.5G. The sphere is far smaller than the wavelength, and a value for a range is a mean over photon energy.", "These are the figures of the magnetic order that is given, and can change much with that order. The plasma energy and colour can be far off if the moments are false.", "The lowest plasmon is taken as the first energy at which ε₁ rises through zero with an ε₂ under 2, or under 5 if that zero is sharp. The strongest peak of energy loss can lie far higher. Over 8 eV ε₁ often grazes zero, so the plasmon can be many eV wide, and another zero could have counted. Its energy hasn't been tested against measurement.", "The remaining notes are on the crystal's structure and ground state.", "r²SCAN can give a metal moments that are too large, or that the real one lacks, and can choose the wrong order."], "caution": "The crystal's structure or ground state is in some doubt; see the notes after the results.", "values": {"unscreened_plasma_energy_of_free_electrons_eV": 4.91, "least_unscreened_plasma_energy_over_polarisations_eV": 4.78, "polarisation_of_plasmon_and_onset": "none, as they are those of the mean ε", "lowest_plasmon_eV": 15.33, "interband_onset_eV": null, "reflectance_percent": {"450 nm": 50, "550 nm": 55, "633 nm": 55, "650 nm": 56}, "permittivity_at_633_nm": {"ε1": -2.4, "ε2": 18}, "interband_ε2": {"0.5 eV": 86, "0.75 eV": 71, "1 eV": 48, "1.25 eV": 29, "1.5 eV": 21, "2 eV": 18, "3 eV": 13, "5 eV": 11}, "plasmonic_quality_−ε1/ε2_at_633_nm": 0.13, "colour_CIELAB": {"L*": 79, "a*": -1, "b*": 4, "C*": 4}, "sunlight_absorbed_by_an_opaque_piece_percent": 37, "daylight_through_a_10_nm_film_percent": 25, "width_of_hyperbolic_range_eV": 0.0, "absorption_of_a_small_sphere_in_water_um2_per_um3": {"400 to 700 nm": 16, "700 to 1350 nm": 4.9}, "mean_interband_ε2_from_800_to_2500_nm": 49}, "structure": {"cell": {"a": 4.019, "c": 3.744}, "sites": [["Ti", "2e", 0, 0.5, 0.5], ["Rh", "1a", 0, 0, 0], ["Ga", "1c", 0.5, 0.5, 0]], "relaxed_in": "r²SCAN", "starting_structure": "a calculated one from the Alexandria database"}, "ground_state": {"method": "r²SCAN", "program": "dft", "energy_above_hull_meV_per_atom": 67, "magnetic_order": "ferromagnetic", "kind_of_order_is_decided_in_this_method": false}, "notes_on_the_results": {"notes": ["The free electrons' plasma energy is 4.91 eV (5.0 across c and 4.8 along c). With the transitions between bands, the lowest plasmon lies at 15.33 eV, where the mean ε₁ rises through zero and ε₂, with the free electrons' part, is 0.94.", "The mean ε₂ of the transitions between bands is already over 1 at 0.3 eV, the lowest energy that is looked at, so no onset is given. A clear window, in which it stays under 1 just above the plasmon, is looked for only where the plasmon lies under 5 eV.", "The absorption of a small sphere of it in water has no strong, clear peak between 0.5 and 5 eV, but rises to 47 μm² per μm³ by 5 eV. The sphere's plasmon needs ε₁ near −3.5 and a small ε₂.", "From 4.29 eV to 4.80 eV, ε₁ is negative for one polarisation and positive for another, and that is the widest of several such stretches. But to count as hyperbolic it has to be larger in size than ε₂ in both, and no such range is 0.05 eV wide. Within that stretch it comes nearest at 4.46 eV, where ε is −1.4 + 11i across c and 1.1 + 9.0i along c.", "The remaining notes are on the crystal's structure and ground state.", "The magnetic order is undecided, since the lowest states are too close to rank with confidence."]}, "run_times": {"this_property": ["r²SCAN single point with independent-particle optics (4 atoms, 3,456 k-points, 65 bands, k·p interpolation between the k-points, spin-polarised): 2.3 min on 4 vCPUs (AMD EPYC)."]}}